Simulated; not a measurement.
{"formula": "La2O3", "space_group": "R-3c", "property": "Bader charges", "method": {"name": "r²SCAN, with Bader's analysis of the density", "program": "our DFT code", "known_error": "In our tests on over 100 crystals, our DFT code's and VASP's mean charges of an element differed by 0.01 e in the median, and by about 0.3 e at most, in perchlorates, where our DFT code's match a calculation with all the electrons."}, "notes": ["A Bader charge is not an oxidation state: in a salt it's usually smaller, and in an alloy it also counts how the atoms share the space.", "Our own script averages the atoms' charges, and gives any maximum of the density on a bond between two like atoms of a non-metal or metalloid to those atoms.", "The remaining notes are on the crystal's structure and ground state.", "The gap in r²SCAN is typically 20 to 30% too narrow, by our tests."], "values": {"mean_charges_e": {"La": 2.1, "O": -1.4}, "mean_basin_volumes_Å3": {"La": 19.7, "O": 16.2}}, "structure": {"cell": {"a": 6.251, "c": 15.628}, "sites": [["La", "12c", 0, 0, 0.1374], ["O", "18e", 0.2856, 0, 0.25]], "relaxed_in": "r²SCAN", "starting_structure": "a calculated one from the Alexandria database"}, "ground_state": {"method": "r²SCAN", "program": "our DFT code", "energy_above_hull_meV_per_atom": 51, "magnetic_order": "none"}, "notes_on_the_results": {"notes": ["The remaining notes are on the crystal's structure and ground state.", "The crystal lies 51 meV per atom above another structure of this formula, one from the Materials Project in space group P-3m1."]}, "run_times": {"this_property": ["Our DFT code, r²SCAN single point with Bader charges (10 atoms, 6×6×6 k-mesh): 12 s on 4 vCPUs (AMD EPYC)."]}}